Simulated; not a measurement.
{"formula": "LaFe2Si", "space_group": "R-3m", "property": "optical response and colour of a metal", "method": {"name": "r²SCAN", "program": "dft", "known_error": "In our tests on 21 metals, its reflectance near 633 nm missed the measured one by 4 percentage points in the median, but by 19 to 28 in copper, TiN and AuAl₂, and in an earlier test by 38 in VN."}, "notes": ["The spectrum is that of independent particles, without local fields or spin–orbit coupling. The free electrons' damping isn't calculated, but taken as 0.1 eV. The transitions between bands are smeared by 0.1 eV, and their lifetimes, which would smooth peaks and dips, are left out.", "A reflectance is a flat surface's at normal incidence, and the colour is that of its mirror reflection in daylight. They and ε are means over polarisations. The film is free-standing and has that mean ε, and the sunlight is AM1.5G. The sphere is far smaller than the wavelength, and a value for a range is a mean over photon energy.", "These are the figures of the magnetic order that is given, and can change much with that order. The plasma energy and colour can be far off if the moments are false. r²SCAN misplaces the f levels of La, so the transitions from or to them are unreliable.", "The lowest plasmon is taken as the first energy at which ε₁ rises through zero with an ε₂ under 2, or under 5 if that zero is sharp. The strongest peak of energy loss can lie far higher. Over 8 eV ε₁ often grazes zero, so the plasmon can be many eV wide, and another zero could have counted. Its energy hasn't been tested against measurement.", "The remaining notes are on the crystal's structure and ground state.", "r²SCAN puts the magnetic metals Cr, Fe and Co too low in energy beside many of their compounds, so one that has been made can seem unstable, most of all where that element is among its competing phases.", "r²SCAN can give a metal moments that are too large, or that the real one lacks, and can choose the wrong order."], "values": {"unscreened_plasma_energy_of_free_electrons_eV": 3.58, "least_unscreened_plasma_energy_over_polarisations_eV": 1.17, "polarisation_of_plasmon_and_onset": "across c", "lowest_plasmon_eV": 13.85, "interband_onset_eV": null, "reflectance_percent": {"450 nm": 52, "550 nm": 56, "633 nm": 56, "650 nm": 57}, "permittivity_at_633_nm": {"ε1": -0.63, "ε2": 23}, "interband_ε2": {"0.5 eV": 18, "0.75 eV": 36, "1 eV": 22, "1.25 eV": 24, "1.5 eV": 22, "2 eV": 22, "3 eV": 11, "5 eV": 6.2}, "plasmonic_quality_−ε1/ε2_at_633_nm": 0.03, "colour_CIELAB": {"L*": 80, "a*": -2, "b*": 4, "C*": 4}, "sunlight_absorbed_by_an_opaque_piece_percent": 45, "daylight_through_a_10_nm_film_percent": 22, "width_of_hyperbolic_range_eV": 0.29, "absorption_of_a_small_sphere_in_water_um2_per_um3": {"400 to 700 nm": 18, "700 to 1350 nm": 5.0}, "mean_interband_ε2_from_800_to_2500_nm": 25}, "structure": {"cell": {"a": 4.093, "c": 15.619}, "sites": [["La", "3a", 0, 0, 0], ["Fe", "6c", 0, 0, 0.1847], ["Si", "3b", 0, 0, 0.5]], "relaxed_in": "r²SCAN", "starting_structure": "a calculated one from the Alexandria database"}, "ground_state": {"method": "r²SCAN", "program": "dft", "energy_above_hull_meV_per_atom": 155, "magnetic_order": "antiferromagnetic"}, "notes_on_the_results": {"notes": ["The free electrons' plasma energy is 3.58 eV (4.3 across c and 1.2 along c). The plasmon is given for light polarised across c, where the crystal conducts best. That polarisation's ε₁ first rises through zero at 0.89 eV, but with an ε₂ of 20 that is too damped to count as a plasmon. The lowest zero that is sharp, or has little loss, is the plasmon at 13.85 eV.", "Up to 8 eV, the mean ε₂ of the transitions between bands has local peaks of 36 at 0.8 eV and 27 at 1.8 eV. For light polarised across c, the ε₂ of the transitions between bands is already over 1 at 0.3 eV, the lowest energy that is looked at, so no onset is given. A clear window, in which it stays under 1 just above the plasmon, is looked for only where the plasmon lies under 5 eV.", "At 633 nm, by axis, ε is 0.57 + 21i across c and −3.0 + 25i along c. Depending on the polarisation, it reflects 54% across c and 59% along c, a contrast of 5 points.", "The absorption of a small sphere of it in water has no strong, clear peak between 0.5 and 5 eV, but rises to 62 μm² per μm³ by 5 eV. The sphere's plasmon needs ε₁ near −3.5 and a small ε₂.", "From 0.3 eV, the lowest energy that is looked at, to 0.59 eV the crystal is hyperbolic: ε₁ is negative for one polarisation and positive for another, and in both larger in size than ε₂. The loss matters least at 0.32 eV, where ε is −137 + 64i across c and 45 + 14i along c. Its upper end is set by the negative ε₁, and just beyond it ε is −22 + 24i across c."]}, "run_times": {"this_property": ["r²SCAN single point with independent-particle optics (8 atoms, 2,000 k-points, 137 bands, k·p interpolation between the k-points, spin-polarised): 3.5 min on 16 vCPUs (Intel Xeon)."]}}